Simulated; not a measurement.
{"formula": "MoAlSb", "space_group": "I4mm", "property": "electric field gradients and quadrupole couplings", "method": {"name": "r²SCAN", "program": "dft", "known_error": "In our tests on 74 crystals, 83 quadrupole couplings of various elements lay typically 10% from the measured ones, and within 25% four times in five, though small ones can be far off."}, "notes": ["The gradients are for atoms at rest. Vzz is the tensor's principal value of largest size. A coupling is the size of eQVzz/h, for the isotope's tabulated quadrupole moment Q (Stone, IAEA, INDC(NDS)-0833, 2021).", "Spin–orbit coupling is left out, which can move the gradients at and beside Sb. In our tests it moved some heavy elements' by next to nothing, and Bi's in Bi₂Se₃ by over half."], "caution": "Some of these results are doubtful; see the notes after them.", "structure": {"cell": {"a": 3.453, "c": 8.577}, "sites": [["Mo", "2a", 0, 0, 0], ["Al", "2a", 0, 0, 0.3419], ["Sb", "2a", 0, 0, 0.6636]], "relaxed_in": "r²SCAN", "starting_structure": "a calculated one from the Alexandria database"}, "values": {"sites": {"Mo": {"Vzz_1e21_V_per_m2": -4.85, "asymmetry": 0.0, "isotope": "95Mo", "quadrupole_coupling_size_MHz": 2.58, "highest_NQR_line_MHz": 0.774}, "Al": {"Vzz_1e21_V_per_m2": -0.62, "asymmetry": 0.0, "isotope": "27Al", "quadrupole_coupling_size_MHz": 2.19, "highest_NQR_line_MHz": 0.657}, "Sb": {"Vzz_1e21_V_per_m2": -1.05, "asymmetry": 0.0, "Vzz_axis": "along c (along its bonds to Al and Mo)", "isotope": "121Sb", "quadrupole_coupling_size_MHz": 13.8, "highest_NQR_line_MHz": 4.13}}}, "ground_state": {"method": "r²SCAN", "program": "dft", "energy_above_hull_meV_per_atom": 87, "magnetic_order": "none"}, "notes_on_the_results": {"notes": ["By Löwdin's projections, Sb's p orbital along the axis of Vzz holds 1.07 electrons, and the two across it 1.06 each on average. These counts move charge from anions to cations, so they compare only between sites with like neighbours, and to about 0.03 electron. In our tests an imbalance of under 0.2 electron followed the gradient poorly.", "At Mo and Al, a coarser mesh of k-points may change the gradient by up to a quarter, or by 0.04 × 10²¹ V/m² where it is small."]}, "run_times": {"this_property": ["r²SCAN single point with electric field gradients (3 atoms, 19,773 k-points): 12 s on 16 vCPUs (AMD EPYC).", "r²SCAN single point with electric field gradients (3 atoms, 7,776 k-points): 19 s on 4 vCPUs (AMD EPYC).", "r²SCAN single point (3 atoms, 4,000 k-points): 16 s on 4 vCPUs (AMD EPYC).", "Together these used 5.5 vCPU-minutes."]}}